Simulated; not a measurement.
{"formula": "La2Ni3Si2", "space_group": "P2_1/c", "property": "electron–phonon coupling and superconductivity", "method": {"name": "Harmonic phonons and their coupling to the electrons by linear response in PBEsol, without spin–orbit coupling, and then the isotropic Eliashberg equations, with an assumed μ* of 0.13, the conventional value (arXiv:cond-mat/9604124), which we take at the phonons' root mean square energy", "program": "dft", "known_error": "In our tests on 33 superconductors, which were without spin–orbit coupling, it missed the measured transition temperatures by a factor of about two on average, and 19 values of λ that are inferred from experiment by a factor of 1.4."}, "notes": ["The mesh of phonons stands for a supercell 12 Å wide. The electrons' smearing of 0.4 eV, with which the phonons were calculated, can hide a weak charge-density wave. For the sums over the Fermi surface, the phonons and their coupling were interpolated onto a much denser mesh.", "In our test, V and two compounds of Ni got three to five times their measured transitions, and other crystals that are rich in V, Cr or Ni may too.", "Our own script gets the gap at 0 K, which is Δ and not 2Δ, from the isotropic transition by Mitrović's fit, the coherence length from that gap, and the penetration depth from λ and the plasma energy, as means over directions for a crystal without defects.", "It's in PBEsol since the DFT code's linear response in r²SCAN, as we've set it up, could have outlasted the time that we give a run."], "caution": "Some of these results are doubtful; see the notes after them.", "structure": {"cell": {"a": 6.828, "b": 6.246, "c": 12.18, "beta": 91.49}, "sites": [["La", "4e", 0.0026, 0.1636, 0.3596], ["La", "4e", 0.331, 0.1371, 0.0875], ["Ni", "4e", 0.342, 0.0489, 0.8008], ["Ni", "4e", 0.3424, 0.6562, 0.7782], ["Ni", "4e", 0.3461, 0.5967, 0.98], ["Si", "4e", 0.1319, 0.6705, 0.3941], ["Si", "4e", 0.4974, 0.6366, 0.1491]], "relaxed_in": "r²SCAN", "starting_structure": "a measured one from the Crystallography Open Database"}, "values": {"electron_phonon_coupling_lambda": 0.48, "lambda_by_the_element_that_moves": {"La": 0.22, "Ni": 0.19, "Si": 0.07}, "three_lowest_branches_share_of_lambda_percent": 10, "most_strongly_coupled_share_of_the_zone_that_gives_half_of_lambda_percent": 47, "superconducting_temperature_K": 0.74, "superconducting_temperature_at_other_mu_star_K": {"0.10": 1.3, "0.16": 0.36}, "superconducting_temperature_anisotropic_K": 0.75, "superconducting_temperature_by_mcmillans_formula_K": 0.87, "superconducting_temperature_by_allen_and_dynes_formula_K": 0.89, "superconducting_gap_meV": 0.11, "london_penetration_depth_nm": 130, "coherence_length_nm": 240, "sommerfeld_coefficient_with_phonon_enhancement_mJ_per_K2_per_mol_of_formula_units": 15, "states_of_both_spins_at_fermi_level_per_eV_per_atom": 0.62, "plasma_energy_eV": 1.8, "root_mean_square_fermi_speed_1e6_m_per_s": 0.19, "coupling_weighted_logarithmic_mean_phonon_energy_meV": 13, "coupling_weighted_root_mean_square_phonon_energy_meV": 18, "lambda_times_mean_square_phonon_energy_meV2": 150, "phonon_energy_below_which_half_of_lambda_lies_meV": 12, "highest_phonon_energy_meV": 50}, "ground_state": {"method": "r²SCAN", "program": "dft", "energy_above_hull_meV_per_atom": 0, "magnetic_order": "none"}, "notes_on_the_results": {"notes": ["The values aren't for the structure given, but for the one to which it relaxes again in PBEsol, where its volume is 3.1% smaller.", "The anisotropic transition temperature is from equations that let the gap vary over the Fermi surface, and follow the density of states away from the Fermi level. At a quarter of that temperature, the middle 90% of the states at the Fermi level have gaps of 0.099 to 0.131 meV, a spread of 28% of their mean. With a transition under 1 K, that spread is unsure, and isn't among the values.", "With an eighth of the points on the mesh for the Fermi surface, λ comes out within 1%, and the transition within 0.1 K. The full mesh's density of states is within 3% of the converged one. The phonons' own mesh wasn't refined. At q = (0, 0, 0.5), q = (0, 0.5, 0.5), q = (0.5, 0, 0), q = (0.5, 0, −0.5), q = (0.5, 0.5, 0) and q = (0.5, 0.5, −0.5) in the reciprocal axes of the cell that is given, where a distortion would double the primitive cell, the phonons are merely interpolated, so an instability there could be missed."]}, "run_times": {"this_property": ["PBEsol single point (28 atoms, 18 k-points): 18 s on 4 vCPUs (Intel Xeon).", "PBEsol single point (28 atoms, 180 k-points): 49 s on 16 vCPUs (Intel Xeon).", "PBEsol relaxation (28 atoms, 72 k-points, 5 steps): 73 s on 16 vCPUs (Intel Xeon).", "PBEsol DFPT electron–phonon coupling with its ground state, Boltzmann resistivity and Eliashberg equations (28 atoms, 108 k-points, 4-point q-mesh, 2,048-point fine k- and q-mesh): 2.6 h on 60 vCPUs (Intel Xeon).", "Together these used 155 vCPU-hours."]}}